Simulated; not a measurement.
{"formula": "AgZn2AlSe4", "space_group": "I-42m", "property": "Pockels effect", "method": {"name": "r²SCAN perturbation theory for χ⁽²⁾, the Raman tensors, the Born charges and the vibrations at Γ, in a clamped cell at 0 K and at low optical frequency", "program": "The DFT code, with our own scripts for combining those by Veithen, Gonze and Ghosez's formula", "known_error": "In our tests on ten bulk crystals with gaps over 1.5 eV in r²SCAN, a main entry was typically 16% from the measured one and 0.6 to 1.3 times it, but three or four times off against films of AlN and GaN, and other entries were rougher."}, "notes": ["r is in Voigt's notation, with x, y and z along a, b and c. Symmetry gives the entries that aren't listed, and all change sign in the inverted crystal.", "Each largest value is over all polarisations of the light and directions of the field. The field's sense, which isn't given, is the one that makes r positive, and its parts' signs follow that.", "A field E changes the refractive index n by −n³rE/2.", "The remaining notes are on the crystal's structure and ground state.", "r²SCAN puts Cu's and Ag's filled d levels too high, so such a compound's gap is typically 0.6 to 1.1 eV too narrow, and can close."], "values": {"largest_r_pm_per_V": 2.83, "largest_n3r_pm_per_V": 45.2, "largest_n3r_over_the_permittivity_along_the_field_pm_per_V": 4.91, "of_the_largest_r": {"light_polarised": "at θ = 53° from z and φ = 45° from x", "field": "at θ = 59° from z and φ = 45° from x", "electrons_part_pm_per_V": 2.17, "ions_part_pm_per_V": 0.66, "clamped_permittivity_along_the_field": 9.21, "vibrations_that_give_most": [{"frequency_cm-1": 146, "part_pm_per_V": 0.4, "kinetic_energy": "42% on Se, 34% on Ag and 22% on Zn"}, {"frequency_cm-1": 204, "part_pm_per_V": 0.14, "kinetic_energy": "60% on Se and 39% on Zn"}, {"frequency_cm-1": 172, "part_pm_per_V": 0.09, "kinetic_energy": "79% on Se and 16% on Ag"}]}, "r_pm_per_V": {"r41": 2.52, "r63": 2.3}, "electrons_parts_pm_per_V": {"r41": 1.89, "r63": 1.86}, "ions_parts_pm_per_V": {"r41": 0.63, "r63": 0.44}, "refractive_indices_for_light_polarised": {"across c": 2.525, "along c": 2.504}}, "structure": {"cell": {"a": 5.813, "c": 11.202}, "sites": [["Ag", "2a", 0, 0, 0], ["Zn", "4d", 0, 0.5, 0.25], ["Al", "2b", 0, 0, 0.5], ["Se", "8i", 0.2328, 0.2328, 0.3714]], "relaxed_in": "r²SCAN", "starting_structure": "a calculated one, made by putting other elements into a structure from the Materials Project or the Crystallography Open Database and relaxing it with the learned potential PET-OMat"}, "ground_state": {"method": "r²SCAN", "program": "dft", "energy_above_hull_meV_per_atom": 10, "magnetic_order": "none"}, "notes_on_the_results": {"notes": ["The electrons' response keeps r²SCAN's own gap, which is about 1.7 eV on its k-mesh, though a mesh can miss the band edges. The cell is clamped, as above its acoustic resonances, so the part that a piezoelectric strain adds is left out.", "The product n³r is largest for about the same light and field as r.", "The ratio of n³r to the clamped permittivity along the field is largest for about the same light and field as r."]}, "run_times": {"this_property": ["r²SCAN DFPT Raman tensors and χ⁽²⁾ with their ground state (8 atoms, 4×4×4 k-mesh, 8×8×8 k-mesh for the density and further k-points of its own for the field's response): 7.7 min on 16 vCPUs (AMD EPYC).", "r²SCAN DFPT Γ-point phonons, permittivity and Born charges with their ground state (8 atoms, 75 k-points, 7×7×7 k-mesh for the density and further k-points of its own for the field's response): 45 s on 16 vCPUs (AMD EPYC).", "Together these used 2.3 vCPU-hours."]}}